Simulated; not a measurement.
{"fragment": "AlI", "formula": "AlI", "face": "CoAl(110)", "about": "Part of a network of reactions for the thermal atomic layer deposition of CoAl on itself. The slab was cut from the crystal at rev-vdW-DF2's lattice (a = 2.839 Å), and is 6.2 Å thick, with its lowest 50% of atoms held and Al and Co outermost. It's the face that NiAl and RhAl have lowest in rev-vdW-DF2, and its surface energy is 5% above that of CoAl's own lowest, (210), at the middle of the film's range of chemical potentials. In rev-vdW-DF2's tests of this slab with Cl, CO and an adatom, a finer k-mesh than the energies' moved an energy of adsorption by up to 0.02 eV (0.8%), a wider cell (where the site was the same) by 0.006 eV (0.3%), and more held layers by 0.04 eV (1.9%), where the percentages are of those energies' mean size. The clean slab has no moment in rev-vdW-DF2, but r²SCAN+rVV10 has a magnetic state that is 41 meV an atom lower, which isn't used.", "method": "Plane-wave PAW DFT. rev-vdW-DF2 made the structures and vibrations, from starts that learned potentials proposed, and r²SCAN+rVV10, optB88-vdW and RPBE are single points on those structures. optB88-vdW is close kin to rev-vdW-DF2, so their agreement shows little, and RPBE has no dispersion, so it binds large fragments too weakly. A star marks what is adsorbed. Each fragment is alone in its cell on a clean face, where a film that grows is crowded and rough. Energies are electronic, with no zero-point energy unless they say so. The slab is Al32Co32, with its lowest 32 atoms held, in a cell of 0.91 nm² by 25 Å, with a dipole correction. Its k-mesh is 2×2 shifted for structures and 3×3 shifted for energies, which are extrapolated from a Gaussian smearing of 0.2 eV. Each energy had a search for lower electronic states. rev-vdW-DF2's also tested for a magnet, and the other methods have spin only where it found one. Free molecules and solids were relaxed in rev-vdW-DF2 too, in cells and meshes of their own, and each method has one cutoff for them and the slab. Atoms count as bonded within 1.22 times the sum of their covalent radii plus 0.1 Å, and hollows of different stacking aren't told apart. Wavenumbers are with the slab held still, so by the reduced mass the stretch of a bond to one of its atoms is too low, by up to about half where that atom is much the lighter.", "search": "The learned potential PET-MAD relaxed 40 starts, which were made by docking it at random sites. It then tried 16 changes to the lowest. Another learned potential relaxed 48 more starts. DFT relaxed 3 of the proposed structures.", "known_errors": ["Against 9 binding energies of H, O and small molecules on Ru, Rh and Ir, derived from measurements, the mean absolute error was 0.33 eV (29% of the mean size) in rev-vdW-DF2, 0.49 (43%) in r²SCAN+rVV10, 0.33 (29%) in optB88-vdW and 0.29 (25%) in RPBE. In rev-vdW-DF2, all of them were too strong. RPBE's error is mostly that of NH₃ and two alkanes, which it binds too weakly or not at all. In rev-vdW-DF2, 7 differences between them of over 0.2 eV (0.61 on average) were 25% off, and 100% had the right sign. So rev-vdW-DF2 missed our pass mark (0.2 eV and 25%, with differences under 50% off and 85% right in sign). Trends between faces are barely tested. No measured case had a halogen, a precursor or a large ligand, or was on Mo or a compound.", "In all 26 whole reactions that were checked against tabulated enthalpies (of metal halides, carbonyls and RuO₄), all four methods put the way from the gaseous precursor to the film too far uphill, by a mean 1.6 to 1.9 eV a molecule (47% to 57% of the mean size). Their spread doesn't show this error, and how it's shared among the steps is unknown.", "A random 75 early fragments were searched again, about three times as hard and from another seed. In rev-vdW-DF2 that found a state over 0.1 eV lower (3% of a mean formation energy) in 6 of them, by at most 0.8 eV. The larger ones among them had had about 50 to 65 starts on PET-MAD, where later ones have 112."], "first_starts_that_became_something_else_on_PET-MAD": {"Al* + I*": 12}, "adsorption_energy_eV": {"reaction": "AlI(g) → AlI*", "rev-vdW-DF2": -3.08, "r²SCAN+rVV10": -3.61, "optB88-vdW": -3.01, "RPBE": -2.67, "range": "0.94 eV, 30% of their mean size (0.60 eV without RPBE)", "signs": "agree"}, "formation_energy_eV": {"reaction": "Al(solid) + HI(g) → AlI* + 0.5 H2(g)", "rev-vdW-DF2": -2.58, "r²SCAN+rVV10": -2.75, "optB88-vdW": -2.69, "RPBE": -2.26, "range": "0.49 eV, 19% of their mean size (0.17 eV without RPBE)", "signs": "agree"}, "desorption": {"about": "Whole, by detailed balance with an ideal gas, assuming that every collision sticks with no barrier, on 15 sites a nm². It may react sooner. The adsorbate's atoms vibrate harmonically on a rigid slab, with imaginary modes and those under 50 cm⁻¹ raised to that, which understates the entropy of what is loosely bound.", "°C": [200, 300, 400], "rev-vdW-DF2_zero_point_change_on_adsorbing_eV": 0.04, "free_energy_of_adsorption_at_10_Pa_eV": {"rev-vdW-DF2": [-1.83, -1.58, -1.34], "r²SCAN+rVV10": [-2.36, -2.11, -1.87], "optB88-vdW": [-1.76, -1.51, -1.27], "RPBE": [-1.42, -1.17, -0.92]}, "log10_rate_constant_per_s": {"rev-vdW-DF2": [-15.7, -10.1, -6.3], "r²SCAN+rVV10": [-21.3, -14.8, -10.2], "optB88-vdW": [-14.9, -9.5, -5.7], "RPBE": [-11.3, -6.5, -3.2], "range": [10.0, 8.3, 7.0], "range_without_RPBE": [6.4, 5.3, 4.5]}}, "in_rev-vdW-DF2": {"bonded": "Al to 2 Al and 2 Co", "bonds_to_the_slab_Å": {"Al1–Co(s)": [2.35, 2.35], "Al1–Al(s)": [2.76, 2.76]}, "own_bonds_Å": {"Al1–I2": 2.48}, "bader_charge_e": 0.71, "bader_charges_e": {"Al1": 1.41, "I2": -0.69}, "work_function_eV": {"clean": 5.0, "with_it": 5.21}, "d_band_centre_of_the_bonded_atoms_when_clean_eV": -0.72, "largest_move_of_a_slab_atom_Å": 0.11, "wavenumbers_cm-1": "17 22 102 144 184 444", "poses_and_their_eV_above_it_on_the_structures_mesh": [["Al to 2 Al and 2 Co", 0.0], ["Al to 2 Al and 2 Co; I to 2 Al and 2 Co", 0.3]], "structure_Å": "Al1 0.00 0.00 1.74; I2 0.00 0.00 4.22; Al(s) -1.70 1.20 -0.08; Al(s) 1.70 -1.20 -0.08; Co(s) 0.80 1.14 -0.15; Co(s) -0.80 -1.14 -0.15"}, "run_times": ["a search for a fragment's poses with the learned potential PET-MAD (66 atoms): 106 s on 16 vCPUs (AMD EPYC).", "relaxations with a learned potential, and not DFT (66 atoms): 5 s on one shared H100.", "rev-vdW-DF2 relaxation of a slab, 4 runs (64 to 66 atoms): 17 to 79 s each on 16 vCPUs (AMD EPYC).", "rev-vdW-DF2 single point on a slab, with a search for lower electronic states, 3 runs (64 to 66 atoms): 11 to 323 s each on 16 vCPUs (AMD EPYC).", "r²SCAN+rVV10 single point on a slab, with a search for lower electronic states, 2 runs (64 to 66 atoms): 66 to 130 s each on 16 vCPUs (AMD EPYC).", "optB88-vdW single point on a slab, with a search for lower electronic states, 2 runs (64 to 66 atoms): 23 to 43 s each on 16 vCPUs (AMD EPYC, Intel Xeon).", "RPBE single point on a slab, with a search for lower electronic states, 2 runs (64 to 66 atoms): 18 to 49 s each on 16 vCPUs (AMD EPYC).", "rev-vdW-DF2 force constants of an adsorbate by finite differences in the DFT code (66 atoms): 146 s on 16 vCPUs (AMD EPYC)."]}